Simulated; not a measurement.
{"formula": "Sr3Rh4Sn4", "space_group": "I-43m", "property": "orbital make-up of the electronic states", "method": {"name": "r²SCAN, with Löwdin's projections of the states", "program": "our DFT code", "known_error": "In our tests on 61 crystals, our DFT code and VASP agreed within 0.05 eV on a centre and 1 point on a share nine times in ten, but another choice of orbitals often changes a share by 10 to 60% of itself, and typically moves a centre by 0.1 eV, or by 0.3 for an early metal's d and 0.7 for a metal's p."}, "notes": ["Our DFT code projects the states on free atoms' orbitals, made orthogonal by Löwdin's method, and our own script averages over energy, so counts and shares are approximate.", "A shell's centre is the mean energy of the middle 80% of its filled states, over all its element's atoms, and its marks are the means around their 10% and 90% points. Its count includes its share of the bonds, so a formally empty shell has one too.", "Energies are from the Fermi level, and states are counted down to −12 eV, or −17 for Sn 5s and Sn 5p. A shell may have gaps between its marks, so its centre is a mean and needn't be a level. Weight in a distant band can pull a mark far out, and the centre too.", "Densities of states are of both spins, and are converged to about 5%, except beside narrow peaks and in dips. Those at the Fermi level are averaged over about 0.1 eV, so beside a steep edge they take in its tail.", "The rest of the states lies in shells that aren't named, such as most elements' outer s, or in no orbital, as between the atoms. Most metals' empty p shells aren't projected on, so their neighbours' counts and shares take in part of that weight.", "The empty d shell of Sr is projected on for the shares, and not for the counts.", "The d shell of Sr is wide enough to take in part of the neighbours' states, so its weight at the Fermi level can be too high.", "These states are calculated without spin–orbit coupling, which would split Sn 5p."], "structure": {"cell": {"a": 8.111}, "sites": [["Sr", "6b", 0, 0.5, 0.5], ["Rh", "8c", 0.1267, 0.1267, 0.1267], ["Sn", "8c", 0.3097, 0.3097, 0.3097]], "relaxed_in": "r²SCAN", "starting_structure": "a calculated one, made by putting other elements into a structure from the Materials Project or the Crystallography Open Database and relaxing it with the learned potential PET-OMat"}, "values": {"filled_shells": {"Rh 4d": {"electrons_per_atom": 8.5, "centre_eV": -2.41, "lower_mark_eV": -4.0, "upper_mark_eV": -1.0}, "Sn 5s": {"electrons_per_atom": 1.5, "centre_eV": -7.7, "lower_mark_eV": -8.6, "upper_mark_eV": -4.0}, "Sn 5p": {"electrons_per_atom": 3.0, "centre_eV": -2.67, "lower_mark_eV": -4.3, "upper_mark_eV": -0.6}}, "states_at_the_fermi_level_per_eV_per_atom": 0.45, "mean_states_per_eV_per_atom_in_ranges_from_the_fermi_level": {"−1.5 to 0 eV": 0.61, "−0.3 to 0 eV": 0.52, "0 to 0.3 eV": 0.34, "0 to 1.5 eV": 0.46}, "shares_at_the_fermi_level_percent": {"Rh 4d": 37, "Sn 5p": 29, "Sr 4d": 21, "Sn 5s": 4, "the rest": 9}, "states_at_the_fermi_level_per_eV_per_atom_of_its_element": {"Sr 4d": 0.34, "Rh 4d": 0.46, "Sn 5s": 0.049, "Sn 5p": 0.35}}, "ground_state": {"method": "r²SCAN", "program": "our DFT code", "energy_above_hull_meV_per_atom": 0, "magnetic_order": "none"}, "notes_on_the_results": {"notes": ["Within 1.5 eV of the Fermi level the density of states, per eV and atom and averaged over about 0.1 eV, is highest (1.40) at the lower end of that range. Within 1.5 eV of the Fermi level it is lowest (0.16) at +0.55 eV."]}, "run_times": {"this_property": ["Our DFT code, r²SCAN single point with density of states, 2 runs (11 atoms, 6×6×6 k-mesh, 12×12×12 k-mesh for the density of states): 17 to 27 s each on 16 vCPUs (AMD EPYC).", "Of these, the runs added for the analysis of the shells (methods run: r²SCAN) used 4.5 vCPU-minutes.", "Of these, the runs added for the analysis of the Fermi level (methods run: r²SCAN) used 7.2 vCPU-minutes.", "A calculation may also rest on runs that weren't added for it."]}}